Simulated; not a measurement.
{"formula": "LaPd2Bi2", "space_group": "P2_1/m", "property": "Bader charges", "method": {"name": "r²SCAN+rVV10, with Bader's analysis of the density", "program": "our DFT code", "known_error": "In our tests on over 100 crystals, our DFT code's and VASP's mean charges of an element differed by 0.01 e in the median, and by about 0.3 e at most, in perchlorates, where our DFT code's match a calculation with all the electrons."}, "notes": ["Sites are numbered by element in the order of the structure's list, and are given only where an element's atoms differ by 0.05 e or more.", "A Bader charge is not an oxidation state: in a salt it's usually smaller, and in an alloy it also counts how the atoms share the space.", "Our own script averages the atoms' charges, and gives any maximum of the density on a bond between two like atoms of a non-metal or metalloid to those atoms.", "Electrons between the atoms, as in an electride, count as an atom's unless the density has a maximum there.", "The values leave out spin–orbit coupling."], "structure": {"cell": {"a": 4.814, "b": 4.794, "c": 10.616, "beta": 90.64}, "sites": [["La", "2e", 0.2292, 0.25, 0.2345], ["Pd", "2e", 0.2462, 0.25, 0.6278], ["Pd", "2e", 0.8167, 0.25, 0.007], ["Bi", "2e", 0.3063, 0.25, 0.8765], ["Bi", "2e", 0.7466, 0.25, 0.4995]], "relaxed_in": "r²SCAN+rVV10", "starting_structure": "a calculated one from the Alexandria database"}, "values": {"mean_charges_e": {"La": 1.58, "Pd": -0.71, "Bi": -0.08}, "charges_of_unlike_sites_e": {"Pd1": -0.76, "Pd2": -0.66, "Bi1": -0.14, "Bi2": -0.02}, "mean_basin_volumes_Å3": {"La": 24.7, "Pd": 21.9, "Bi": 27.0}}, "ground_state": {"method": "r²SCAN+rVV10", "program": "our DFT code", "energy_above_hull_meV_per_atom": 56, "magnetic_order": "none"}, "run_times": {"this_property": ["Our DFT code, r²SCAN+rVV10 single point with Bader charges (10 atoms, 360 k-points): 20 s on 16 vCPUs (AMD EPYC)."]}}